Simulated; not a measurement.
{"title": "Infrared bands of the groups that end Si(110), with one H on each top Si atom", "sort": "a face's ending", "surface": "Si(110), with one H on each top Si atom", "series": [{"series": "faces that are ended with H", "what_changes": "the surface", "here": "Si(110), with one H on each top Si atom"}], "method": {"structures": "The slab was cut from the bulk crystal, with 5 atomic layers and an H-capped back. The lowest layer and its H are held. r²SCAN+rVV10 in our DFT code relaxed the slab. The periodic cell is 11.53 by 10.87 Å at 90°, with about 10 Å of vacuum along z. For this record each method relaxed all but the 24 held atoms again, in that same cell, by our quasi-Newton optimiser on VASP's forces, to 0.015 eV/Å unless a doubt says otherwise.", "dft": "Plane-wave PAW DFT in VASP 6.6.1, with a cutoff of 520 eV, a 2×2 mesh of k-points shifted from Γ by 0.5 and 0.5 of a step, Gaussian smearing of 0.01 eV, a dipole correction, and no spin unless a note says so. A value is r²SCAN+rVV10's unless it names another method.", "vibrations": "Each method's force constants are from central differences of its forces, at ±0.03 Å, or ±0.015 Å for an H on C, N, O, F or another H. Only the atoms whose positions are listed move: the top's ending groups, and usually the atoms that hold them. The others are held in place, and atoms that a translation of the slab relates share their constants.", "bands": "A band gathers nearby modes with one assignment, and gives their summed intensity and their mean wavenumber, weighted by the intensities of r²SCAN+rVV10's modes. Another method's modes, and those with every moving H replaced by D, are matched by overlap, and left out where that is poor. Modes under 300 cm⁻¹ aren't given, nor the slab's own, nor most that are dark because like groups move out of phase. A band's coupling is the kinetic energy that the held neighbours would have as free masses, as a share of its own. It's stated from 4%, where the band is less sure, and the band is left out from 8%, or from 30% for a ligand's own motion. Some that are given still lie among the slab's own phonons, and would mix with them.", "assignments": "Our code makes the assignments, by each bond's share of the potential energy and the bends' kinetic energies. Shares are rough for bends, and for bonds in a ring or a bridge, so a name with a share under half is unsure too. “On” lists a group's bonded neighbours, and a dash says nothing of a bond's order. A force constant is the Cartesian one between the bond's two atoms, along the bond, and not a valence one.", "intensities": "An intensity is the usual double-harmonic one, per mole of cells, for only the named directions of the field. The normal one is from the slope of the whole cell's dipole, so it includes the slab's screening, and is that for a field in the vacuum. That slope is found from the forces in fields of ±0.1 V/Å. The in-plane one sums both directions, from PBEsol's Born charges by perturbation theory, with no dipole correction. These are rough on so few k-points, and what their sum misses zero by is taken off the slab's own heavy atoms. ", "anharmonicity": "“With anharmonicity” is an estimate for stretches of H, which takes each bond as a Morse oscillator whose exponent is from DFT's forces at ±0.06 Å, with one exponent for all of a carbon's H. It's rough for hydrogen-bonded groups."}, "known_errors": ["Against 31 measured bands of groups on semiconductors, r²SCAN+rVV10's wavenumbers (with anharmonicity for stretches of H, and otherwise harmonic) are a median 0.6% off, or 12 cm⁻¹, with 12 too high. 30 are within 6%, and the worst is 7% off. Of 23 differences of 20 cm⁻¹ or more between like bands, 23 have the right sign, and their median error is 30%. That passed our marks, which were a median of 2.5%, nine in ten within 6%, four signs in five, and differences to 50%.", "Intensities weren't checked on surfaces. In 21 measured bands of 8 small gases, r²SCAN+rVV10's are a median 18% off, and lie between 0.7 and 1.6 times the measured ones, which are themselves unsure by 10 to 20%.", "On 10 structures, letting one more shell of atoms move moved the bands above 1200 cm⁻¹ by a median of under 0.1% (at most 0.9%), and moved or split the lower ones by a median 0.7% (at most 7.4%). The former's intensities of over 10 km/mol changed by a median of under 1% (at most 87%).", "On 10 structures, a cutoff of 800 eV with finer grids (or on a metal a finer k-mesh and semicore shells) moved the bands above 1200 cm⁻¹ by a median 0.4% (at most 0.9%), and moved or split the lower ones by a median 0.2% (at most 2.1%). The former's intensities of over 10 km/mol changed by a median 3% (at most 25%).", "Wavenumbers are unscaled, and are for this one structure at rest, with its periodic images moving in phase. Overtones, Fermi resonances, line widths, temperature, other conformers and sites, and coupling to groups that are held are all left out."], "on_this_surface": {"moving_atoms": "Si₁₂H₁₂", "modes_given": "36 of 72", "bands": [{"assignment": "Si–H stretch of SiH on three Si", "at": "Si49 Si50 Si51 Si52 Si53 Si54 Si55 Si56 Si57 Si58 Si59 Si60", "modes": 12, "harmonic_per_cm": {"r²SCAN+rVV10": 2140, "rev-vdW-DF2": 2066, "PBEsol": 2081}, "range_per_cm": [2138, 2157], "by_field_per_cm": {"normal": 2157, "in_plane": 2138}, "with_anharmonicity_per_cm": 2061, "harmonic_with_D_per_cm": 1539, "normal_intensity_km_per_mol": {"r²SCAN+rVV10": 110, "rev-vdW-DF2": 110, "PBEsol": 94}, "in_plane_intensity_km_per_mol": {"PBEsol": 770}, "bond_Å": {"r²SCAN+rVV10": 1.495, "rev-vdW-DF2": 1.508, "PBEsol": 1.508}, "force_constant_eV_per_Å2": 15.8}, {"assignment": "bend of SiH on three Si", "at": "Si49 Si50 Si51 Si52 Si53 Si54 Si55 Si56 Si57 Si58 Si59 Si60", "modes": 24, "harmonic_per_cm": {"r²SCAN+rVV10": 629, "rev-vdW-DF2": 603, "PBEsol": 589}, "range_per_cm": [601, 667], "by_field_per_cm": {"normal": 610, "in_plane": 629}, "harmonic_with_D_per_cm": 461, "in_plane_intensity_km_per_mol": {"PBEsol": 6500}}], "agreement": "rev-vdW-DF2's wavenumbers lie a mean 3.8% below r²SCAN+rVV10's. PBEsol's wavenumbers lie a mean 4.6% below r²SCAN+rVV10's.", "positions_Å": "Si49 5.77 4.09 13.62; Si50 5.77 -1.35 13.62; Si51 -1.92 4.09 13.62; Si52 -1.92 -1.35 13.62; Si53 1.92 4.08 13.62; Si54 1.92 -1.35 13.62; Si55 3.84 -0.01 13.62; Si56 3.84 5.43 13.62; Si57 -3.84 -0.01 13.62; Si58 -3.84 5.43 13.62; Si59 0.00 -0.01 13.62; Si60 0.00 5.43 13.62; H73 5.77 3.21 14.83; H74 5.77 -2.22 14.83; H75 -1.92 3.21 14.84; H76 -1.92 -2.22 14.84; H77 1.92 3.21 14.84; H78 1.92 -2.22 14.84; H79 3.85 0.86 14.84; H80 3.84 6.30 14.84; H81 -3.84 0.86 14.84; H82 -3.84 6.30 14.84; H83 0.00 0.87 14.83; H84 0.00 6.30 14.84"}, "run_times": ["r²SCAN+rVV10 relaxation in VASP, after a rough warm-up in PBEsol (84 atoms): 448 s on 32 vCPUs (AMD EPYC).", "r²SCAN+rVV10 force constants and dipole derivatives by finite differences in VASP, after a rough warm-up in PBEsol, 2 runs (84 atoms): 2,661 to 2,708 s each on 32 vCPUs (AMD EPYC).", "r²SCAN+rVV10 forces in two fields along the normal in VASP, after a rough warm-up in PBEsol (84 atoms): 376 s on 32 vCPUs (AMD EPYC).", "rev-vdW-DF2 relaxation in VASP, after a rough warm-up in PBEsol (84 atoms): 461 s on 16 vCPUs (Intel Xeon).", "rev-vdW-DF2 force constants and dipole derivatives by finite differences in VASP, after a rough warm-up in PBEsol, 2 runs (84 atoms): 1,525 to 2,004 s each on 16 vCPUs (AMD EPYC, Intel Xeon).", "rev-vdW-DF2 forces in two fields along the normal in VASP, after a rough warm-up in PBEsol (84 atoms): 452 s on 16 vCPUs (AMD EPYC).", "PBEsol relaxation in VASP, after a rough warm-up in PBEsol (84 atoms): 256 s on 16 vCPUs (AMD EPYC).", "PBEsol force constants and dipole derivatives by finite differences in VASP, after a rough warm-up in PBEsol, 2 runs (84 atoms): 853 to 1,458 s each on 16 vCPUs (AMD EPYC).", "PBEsol Born charges by perturbation theory in VASP, after a rough warm-up in PBEsol (84 atoms): 1,149 s on 16 vCPUs (Intel Xeon).", "PBEsol forces in two fields along the normal in VASP, after a rough warm-up in PBEsol (84 atoms): 205 s on 16 vCPUs (AMD EPYC)."]}